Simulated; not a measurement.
{"conductor": "Cu (fcc)", "space_group": "Fm-3m (225)", "shape": "a free-standing (110) film", "atoms_in_the_bare_cut's_repeat": "Cu24", "nominal_thickness_nm_at_r²SCAN's_lattice": 3.03, "series": ["The (110) films of Cu (fcc)", "Conductors' bare films of about 3 nm in thickness"], "about": "The ballistic conductance counts the channels that are open along the current, with the atoms at rest. It's the most that this perfect periodic structure could pass, with ideal contacts, and isn't a resistivity: a real line conducts far less once it's longer than a mean free path, and roughness can scatter its surface's states most.", "method": "Plane-wave PAW DFT in VASP, in r²SCAN, PBEsol and RPBE, at 450 eV, with the datasets Cu, about 15 Å of vacuum and no dipole correction. The structure is r²SCAN's, and in PBEsol and RPBE it's scaled evenly to that method's own bulk volume, without being relaxed again. The self-consistent run, which gives the work function, has a Gaussian smearing of 0.06 eV, and k-points that span 96 Å or more. In its fixed potential we took the bands and their slopes at 234 k-points in r²SCAN. Our own script then continued each level linearly across its cell of that mesh, found the chemical potential at 300 K, and averaged the number of open channels over the electrons' energies. The bulk's values are calculated likewise, along the same direction. The nominal thickness is that of a layer that holds the conductor's atoms at the bulk's mean volume for an atom. The excess energy is at 0 K, over as much of the bulk crystal as its atoms make. 1 fΩ m² is 10⁻¹⁵ Ω m², and one quantum is 77.5 µS.", "structure_found_by": "It's a flat cut through the crystal. It keeps r²SCAN's bulk lattice along its plane, in the shortest repeat. PBEsol relaxed all its atoms, both as cut and from a shaken start with no symmetry. The shaken one ended no lower, to within 8 meV, so r²SCAN then relaxed the other. Longer repeats and other packings weren't searched, so it needn't be the lowest form, and a real film might reconstruct or break up. r²SCAN's relaxation has 0.1 eV of smearing, and k-points that span 40 Å or more. With those it also tried a start with parallel moments and one with mixed signs. No moment of 0.1 μB stayed that lowers the cell by 3 meV, so the final runs start with no spin.", "tests": "Our sums gave free electrons' exact conductance within 1% in one, two and three dimensions, but they can miscount at a node or a small gap, usually upwards, unless the mesh there is very fine. Several metals' bulk conductances are within about 1% of those that a second code, our DFT code, gave by another method, and CoSi's and CuAl2's within 3%. A finer mesh moved most tested bulks' by at most about 1%. In seven films, of Cu, Ru, Mo, NiAl, MoP, CoSi and NbAs, a cutoff of 600 eV, 5 Å more vacuum, denser k-points or a finer mesh for the bands moved r²SCAN's conductance by at most 1.1%, its excess energy by 0.4% and its work function by 0.03 eV (0.7%). ", "lab_check": "The conductance hasn't been checked against measurements. The work functions missed our check, on 24 clean faces of ten elements, in films of 1.5 nm or more, against Derry, Kern and Worth's recommended values (as arXiv:1902.07811 quotes them). On average r²SCAN's were 0.28 eV (5.9%) off, PBEsol's 0.20 eV (4.2%) and RPBE's 0.41 eV (8.7%), mostly too low, where our mark was 5%. Their changes between faces were 38 to 43% off, against a mark of 35%, though about 89% had the right sign.", "results": {"r²SCAN": {"ballistic_conductance_along": {"[1-10]": {"in_quanta_of_2e2_over_h_per_nm_of_width": 44.6, "per_area_of_the_cross_section_per_fOhm_m2": 1.14, "the_bulk's_per_fOhm_m2": 1.17, "over_the_bulk's": 0.97, "quanta_with_the_chemical_potential_shifted_by_eV": {"-0.2": 45.7, "-0.1": 45.3, "+0.1": 45.2, "+0.2": 45.5}, "conductivity_over_the_bulk's_if_all_states_had_one_lifetime": 0.92}, "[001]": {"in_quanta_of_2e2_over_h_per_nm_of_width": 36.0, "per_area_of_the_cross_section_per_fOhm_m2": 0.919, "the_bulk's_per_fOhm_m2": 1.11, "over_the_bulk's": 0.83, "quanta_with_the_chemical_potential_shifted_by_eV": {"-0.2": 33.7, "-0.1": 34.8, "+0.1": 37.3, "+0.2": 38.3}, "conductivity_over_the_bulk's_if_all_states_had_one_lifetime": 0.753}}, "density_of_states_at_the_chemical_potential_per_eV_and_atom_of_the_conductor": 0.274, "the_bulk's_density_of_states": 0.282, "work_function_eV": 4.37, "excess_energy_eV_per_atom": 0.084, "excess_energy_per_nominal_surface_J_m2": 1.79}, "PBEsol": {"lengths_scaled_by": 0.9966, "ballistic_conductance_along": {"[1-10]": {"in_quanta_of_2e2_over_h_per_nm_of_width": 45.1, "per_area_of_the_cross_section_per_fOhm_m2": 1.16, "the_bulk's_per_fOhm_m2": 1.18, "over_the_bulk's": 0.977, "quanta_with_the_chemical_potential_shifted_by_eV": {"-0.2": 45.5, "-0.1": 45.3, "+0.1": 45.1, "+0.2": 45.6}, "conductivity_over_the_bulk's_if_all_states_had_one_lifetime": 0.917}, "[001]": {"in_quanta_of_2e2_over_h_per_nm_of_width": 36.1, "per_area_of_the_cross_section_per_fOhm_m2": 0.924, "the_bulk's_per_fOhm_m2": 1.12, "over_the_bulk's": 0.826, "quanta_with_the_chemical_potential_shifted_by_eV": {"-0.2": 33.4, "-0.1": 34.6, "+0.1": 37.2, "+0.2": 38.4}, "conductivity_over_the_bulk's_if_all_states_had_one_lifetime": 0.741}}, "density_of_states_at_the_chemical_potential_per_eV_and_atom_of_the_conductor": 0.294, "the_bulk's_density_of_states": 0.295, "work_function_eV": 4.49, "excess_energy_eV_per_atom": 0.087, "excess_energy_per_nominal_surface_J_m2": 1.87}, "RPBE": {"lengths_scaled_by": 1.0272, "ballistic_conductance_along": {"[1-10]": {"in_quanta_of_2e2_over_h_per_nm_of_width": 44.0, "per_area_of_the_cross_section_per_fOhm_m2": 1.09, "the_bulk's_per_fOhm_m2": 1.12, "over_the_bulk's": 0.979, "quanta_with_the_chemical_potential_shifted_by_eV": {"-0.2": 44.1, "-0.1": 44.1, "+0.1": 44.3, "+0.2": 45.2}, "conductivity_over_the_bulk's_if_all_states_had_one_lifetime": 0.931}, "[001]": {"in_quanta_of_2e2_over_h_per_nm_of_width": 35.0, "per_area_of_the_cross_section_per_fOhm_m2": 0.871, "the_bulk's_per_fOhm_m2": 1.05, "over_the_bulk's": 0.829, "quanta_with_the_chemical_potential_shifted_by_eV": {"-0.2": 32.3, "-0.1": 34.0, "+0.1": 36.0, "+0.2": 37.2}, "conductivity_over_the_bulk's_if_all_states_had_one_lifetime": 0.745}}, "density_of_states_at_the_chemical_potential_per_eV_and_atom_of_the_conductor": 0.301, "the_bulk's_density_of_states": 0.309, "work_function_eV": 4.19, "excess_energy_eV_per_atom": 0.064, "excess_energy_per_nominal_surface_J_m2": 1.28}}, "agreement_on_the_conductance_per_area": {"[1-10]": {"range_across_methods_as_percent_of_their_mean": 5, "it_is": "within 3% of the bulk's in at least one method"}, "[001]": {"range_across_methods_as_percent_of_their_mean": 6, "it_is": "below the bulk's in every method"}}, "inside_the_film": {"about": "In r²SCAN. The shares of the conductance along [1-10] weigh each state by its projections on the atoms' spheres, which favour d orbitals.", "layers": 24, "spacings_of_the_top_layers_in_the_bulk_and_here_A": [[1.264, 1.141], [1.264, 1.317], [1.264, 1.252]], "percent_of_the_conductance_by_layer_from_the_top": [["Cu", 4.0], ["Cu", 4.2], ["Cu", 4.1], ["Cu", 4.0], ["Cu", 4.4], ["Cu", 4.1], ["Cu", 4.3], ["Cu", 4.2], ["Cu", 4.2], ["Cu", 4.1], ["Cu", 4.2], ["Cu", 4.2], ["Cu", 4.2], ["Cu", 4.2], ["Cu", 4.1], ["Cu", 4.2], ["Cu", 4.2], ["Cu", 4.3], ["Cu", 4.1], ["Cu", 4.4], ["Cu", 4.0], ["Cu", 4.1], ["Cu", 4.2], ["Cu", 4.0]], "surface_states": {"about": "States with over three quarters of their weight within 5 Å of the outermost atoms. We haven't tested which of them are topological.", "percent_of_the_conductance": 1, "percent_of_the_atoms_that_lie_there": 42}}, "structure_in_r²SCAN": {"repeat_A": [[2.5284, 0.0, 0.0], [0.0, 3.5756, 0.0]], "currents'_directions": {"[1-10]": [1.0, 0.0, 0.0], "[001]": [0.0, 1.0, 0.0]}, "atoms_A": [["Cu", 1.264, 1.788, 7.544], ["Cu", 0.0, 0.0, 8.685], ["Cu", 1.264, 1.788, 10.002], ["Cu", 0.0, 0.0, 11.255], ["Cu", 1.264, 1.788, 12.525], ["Cu", 0.0, 0.0, 13.791], ["Cu", 1.264, 1.788, 15.061], ["Cu", 0.0, 0.0, 16.327], ["Cu", 1.264, 1.788, 17.603], ["Cu", 0.0, 0.0, 18.865], ["Cu", 1.264, 1.788, 20.146], ["Cu", 0.0, 0.0, 21.408], ["Cu", 1.264, 1.788, 22.692], ["Cu", 0.0, 0.0, 23.954], ["Cu", 1.264, 1.788, 25.235], ["Cu", 0.0, 0.0, 26.497], ["Cu", 1.264, 1.788, 27.773], ["Cu", 0.0, 0.0, 29.039], ["Cu", 1.264, 1.788, 30.309], ["Cu", 0.0, 0.0, 31.575], ["Cu", 1.264, 1.788, 32.845], ["Cu", 0.0, 0.0, 34.098], ["Cu", 1.264, 1.788, 35.415], ["Cu", 0.0, 0.0, 36.556]]}, "run_times": ["r²SCAN relaxation of a bulk crystal, in VASP (1 atoms): 18 s on 16 vCPUs (AMD EPYC).", "r²SCAN bands of a bulk crystal, in VASP (1 atoms): 175 s on 16 vCPUs (AMD EPYC).", "PBEsol relaxation of a bulk crystal, in VASP, 2 runs (1 atoms): 5 to 10 s each on 16 vCPUs (AMD EPYC).", "PBEsol bands of a bulk crystal, in VASP (1 atoms): 83 s on 16 vCPUs (AMD EPYC).", "RPBE relaxation of a bulk crystal, in VASP, 2 runs (1 atoms): 6 to 14 s each on 16 vCPUs (AMD EPYC).", "RPBE bands of a bulk crystal, in VASP (1 atoms): 78 s on 16 vCPUs (AMD EPYC).", "PBEsol relaxation of a film, in VASP, 2 runs (24 atoms): 1,143 to 2,425 s each on 16 vCPUs (AMD EPYC, Intel Xeon).", "r²SCAN relaxation of a film, in VASP (24 atoms): 5,854 s on 16 vCPUs (AMD EPYC).", "r²SCAN single point of a film, in VASP, 2 runs (24 atoms): 3,233 to 9,491 s each on 16 vCPUs (AMD EPYC).", "r²SCAN bands of a film, in VASP (24 atoms): 11,472 s on 16 vCPUs (AMD EPYC).", "r²SCAN single point of a bulk crystal, in VASP (1 atoms): 209 s on 16 vCPUs (AMD EPYC).", "PBEsol bands of a film, in VASP (24 atoms): 6,103 s on 16 vCPUs (AMD EPYC).", "PBEsol single point of a bulk crystal, in VASP (1 atoms): 167 s on 16 vCPUs (AMD EPYC).", "RPBE bands of a film, in VASP (24 atoms): 6,548 s on 16 vCPUs (AMD EPYC).", "RPBE single point of a bulk crystal, in VASP (1 atoms): 144 s on 16 vCPUs (AMD EPYC)."]}